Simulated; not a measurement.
{"formula": "Ag2Ga5Al4", "space_group": "C2/m", "property": "plasma frequency and Fermi velocity", "method": {"name": "r²SCAN", "program": "The DFT code and BoltzTraP2 26.3.1", "known_error": "In our tests on 28 metals, its plasma frequencies missed the measured ones by 13% in the median and were mostly too high, most of all in the magnets Fe and FeSn, at 1.7 and 2.6 times the measured."}, "notes": ["BoltzTraP2 interpolated the bands from 13932 irreducible k-points. The sums over the Fermi surface are at 300 K, without spin–orbit coupling. The plasma frequency is Drude's, unscreened. All electrons are taken to have one mean free path λ, which isn't calculated. Correlations that make electrons heavier are left out."], "values": {"plasma_frequency_eV": 7.52, "rms_fermi_velocity_1e5_m_per_s": 10.7, "resistivity_times_mean_free_path_1e-16_ohm_m2": 9.93, "lowest_plasma_frequency_eV": 6.17, "highest_plasma_frequency_eV": 8.14, "resistivity_times_mean_free_path_along_best_axis_1e-16_ohm_m2": 8.5, "resistivity_times_mean_free_path_along_worst_axis_1e-16_ohm_m2": 13.8}, "structure": {"cell": {"a": 17.342, "b": 2.905, "c": 7.684, "beta": 94.85}, "sites": [["Ag", "4i", 0.4386, 0, 0.3721], ["Ga", "2a", 0, 0, 0], ["Ga", "4i", 0.2139, 0, 0.2111], ["Ga", "4i", 0.3503, 0, 0.072], ["Al", "4i", 0.1845, 0, 0.5508], ["Al", "4i", 0.4161, 0, 0.7257]], "relaxed_in": "r²SCAN", "starting_structure": "a calculated one from the Alexandria database"}, "ground_state": {"method": "r²SCAN", "program": "dft", "energy_above_hull_meV_per_atom": 130, "magnetic_order": "none"}, "notes_on_the_results": {"notes": ["The plasma frequency is 8.14 eV along b, 8.07 at 28° from the normal to the ab plane and 6.17 at 5° from [10−1], with a root mean square of 7.52. On their own k-mesh, these sums have 0.33 states per eV and atom at the Fermi level.", "The resistivity times λ is 8.50 × 10⁻¹⁶ Ω m² along b, 8.92 at 26° from the normal to the ab plane and 13.8 at 3° from [10−1], with a harmonic mean of 9.93."]}, "run_times": {"this_property": ["r²SCAN single point with band energies, 23 runs (11 atoms, 270 k-points): from 9 s (bands at 320 k-points) to 62 s (bands at 1,548 k-points) on 16 vCPUs, summing to 10 min.", "BoltzTraP2, band interpolation and Boltzmann transport, 4 runs (11 atoms, 7 bands): from 22 s (111 irreducible k-points) to 53 s (2,300 irreducible k-points) on 4 vCPUs (AMD EPYC), summing to 2.1 min.", "BoltzTraP2, band interpolation and Boltzmann transport, 2 runs (11 atoms, 7 bands): 2.0 min (6,497 irreducible k-points) and 12 min (13,932 irreducible k-points) on 32 vCPUs.", "Together these used 10 vCPU-hours."]}}